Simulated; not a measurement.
{"material": "amorphous B₃₆N₂₇H₂₁Si₁₆ at 2.786 g/cm³", "nominal_atomic_percent": {"B": 36.0, "H": 21.0, "N": 27.0, "Si": 16.0}, "how_its_cells_were_made": "Learned potentials (NEPs) cooled 6 melts of about 118 atoms (starting temperature 3400 to 4000 K) at 7.3 to 8.8 K/ps, at the stated density. Of several coolings of each, the amorphous one of lowest energy was annealed by the learned potential PET-MAD. The amorphous ones were 6 from NEP89. VASP, in r²SCAN+rVV10 without spin, then relaxed each glass's atoms at 0 K. Springs hindered gas molecules from forming while it was hot. The density is an input. So fast a quench leaves far more dangling bonds than a real film has, and the composition may really crystallise or unmix.", "cell": "Number 4 of 6. One cell's values scatter about the glass's.", "atoms_in_the_cell": {"B": 42, "H": 24, "N": 32, "Si": 19}, "structure": {"method": "A learned potential's quench, last relaxed in r²SCAN+rVV10 by our DFT code.", "cubic_cell_side_angstrom": 9.547, "positions_angstrom": {"B": [[4.21, 5.0, 2.13], [7.94, 7.16, 1.46], [6.96, 0.1, 8.77], [9.39, 1.9, 3.74], [4.32, 6.32, 3.08], [3.54, 9.26, 5.86], [9.25, 2.11, 6.22], [7.13, 6.02, 2.66], [8.38, 5.09, 7.2], [8.49, 4.89, 5.58], [6.24, 8.62, 3.52], [7.14, 4.3, 2.54], [5.29, 0.53, 6.33], [8.76, 6.65, 7.84], [1.96, 2.97, 4.73], [5.48, 4.21, 5.47], [2.54, 6.93, 6.24], [5.16, 5.86, 0.2], [9.47, 7.81, 2.04], [0.89, 6.5, 2.61], [2.77, 3.89, 7.39], [9.09, 4.06, 2.71], [8.27, 5.23, 1.53], [0.68, 4.97, 8.8], [7.82, 0.8, 2.14], [5.6, 7.71, 6.5], [6.3, 7.53, 2.23], [6.21, 6.84, 7.75], [0.48, 5.43, 6.48], [1.45, 8.88, 6.96], [9.42, 6.44, 1.04], [0.7, 1.24, 8.48], [6.64, 7.94, 5.17], [2.02, 1.68, 6.62], [0.53, 5.01, 1.67], [7.35, 1.85, 8.51], [5.61, 5.98, 1.87], [0.93, 4.93, 3.38], [7.75, 8.66, 2.46], [9.28, 4.07, 4.51], [6.15, 3.18, 8.93], [0.38, 7.95, 6.04]], "H": [[0.66, 9.29, 4.38], [6.07, 5.23, 4.87], [0.04, 7.89, 3.9], [6.64, 3.68, 1.62], [2.87, 6.53, 0.8], [5.96, 9.46, 8.2], [3.24, 5.95, 6.28], [4.48, 5.06, 9.21], [8.5, 1.95, 8.7], [3.69, 4.63, 7.34], [5.53, 3.52, 7.96], [3.55, 7.15, 2.77], [8.96, 3.29, 8.34], [5.24, 4.68, 6.53], [0.92, 3.63, 7.35], [2.65, 8.07, 4.34], [3.23, 5.09, 1.46], [4.69, 1.51, 7.57], [8.43, 2.95, 6.53], [1.1, 6.39, 4.78], [4.9, 6.65, 6.31], [3.69, 2.57, 5.85], [9.14, 2.95, 2.28], [1.99, 6.92, 2.6]], "N": [[1.35, 4.59, 7.43], [0.8, 1.75, 0.25], [5.29, 2.11, 3.06], [7.35, 5.98, 8.04], [4.63, 8.82, 6.98], [8.84, 4.28, 8.45], [2.35, 0.36, 6.43], [3.5, 0.14, 9.45], [1.12, 6.6, 5.79], [2.89, 7.49, 0.44], [2.91, 2.95, 8.62], [0.9, 8.78, 1.19], [8.29, 0.8, 6.12], [0.76, 2.02, 7.26], [2.88, 2.52, 1.78], [3.3, 0.1, 2.82], [0.23, 6.51, 9.06], [2.14, 4.31, 4.06], [5.23, 2.39, 0.4], [4.47, 0.65, 5.18], [2.74, 2.86, 6.1], [9.53, 8.59, 4.68], [6.33, 3.0, 5.44], [0.36, 2.67, 4.89], [5.33, 7.13, 8.93], [3.23, 7.93, 5.17], [7.96, 1.45, 3.6], [1.29, 4.53, 0.51], [0.57, 9.35, 8.22], [0.78, 1.18, 2.96], [8.71, 7.72, 6.91], [2.37, 7.71, 7.61]], "Si": [[7.89, 9.36, 4.64], [2.76, 8.98, 1.35], [6.73, 2.79, 3.79], [7.4, 6.18, 4.62], [6.58, 8.11, 0.38], [4.5, 3.06, 1.9], [3.86, 8.2, 8.51], [4.0, 1.7, 8.87], [6.82, 1.79, 6.62], [6.7, 1.41, 0.73], [4.88, 7.31, 4.63], [1.3, 7.88, 9.07], [2.41, 1.63, 3.2], [3.81, 4.72, 4.18], [4.88, 0.5, 3.52], [8.42, 9.24, 7.54], [1.94, 3.0, 0.46], [7.39, 4.71, 9.39], [0.1, 0.77, 1.45]]}}, "density": {"method": "It's an input.", "g_per_cm3": 2.79}, "pressure": {"method": "The static pressure at that density, in r²SCAN+rVV10 by our DFT code.", "known_error": "It was within 1.5 GPa of VASP's in 19 films. It depends on the quench, and isn't a prediction of a deposited film's stress.", "caution": "Some of these results are doubtful; see the notes after them.", "gpa": 12.2, "notes_on_the_results": {"caution": ["At this density the quenched network is strongly compressed, so the values below aren't those of a film that is free of stress."]}}, "thermal_conductivity": {"method": "Calculated by the harmonic theory of Allen and Feldman, in r²SCAN+rVV10 without spin, by our plane-wave PAW DFT code. That relaxed the cell's atoms again at its volume, to 0.003 eV/Å, and found its force constants by perturbation theory, at 500 eV and the k-point (¼, ¼, ¼). They were interpolated to 4×4×4 wavevectors, with the long-ranged forces of the Born charges. A mode's diffusivity sums its couplings to the others by the heat flux, and we gave that sum's delta function a Gaussian's standard deviation of 2.1 meV, which is four spacings of the lower half of the modes. The modes have Bose–Einstein statistics, and the structure is frozen at every temperature. Anharmonicity, the long free paths of sound waves, any electrons' heat and a film's interfaces are left out.", "known_error": "It failed its check, and can read far too low. For 17 films of silicon nitride, silicon and carbon at room temperature, it gave a median 0.7 of the measured value, and 0.4 to 1.0 for eight in ten. It told them apart no better than one constant does. Hydrogenated silicon came out at a third of the measured value, and a bulk diamond-like carbon at under a tenth. Three carbon films read 0.8 to 1.5 at room temperature, and 0.4 to 0.9 at 100 K.", "cautions": ["Some of these results are doubtful; see the notes after them."], "at_300_k_w_per_m_k": 1.28, "along_x_y_and_z_at_300_k_w_per_m_k": [1.24, 1.22, 1.4], "by_temperature_w_per_m_k": {"100 K": 0.448, "150 K": 0.733, "200 K": 0.964, "250 K": 1.15, "300 K": 1.28, "400 K": 1.47, "500 K": 1.59, "600 K": 1.67}, "notes_on_the_results": {"cautions": ["In this cell, halving or doubling the Gaussian changes the value at 300 K by 11%.", "In this cell, halving or doubling the Gaussian changes the value at 100 K by 28%."]}}, "dielectric_response": {"method": "Perturbation theory in r²SCAN+rVV10 by our DFT code, on a shifted 2×2×2 mesh, with the ions' part from the harmonic modes at Γ. One soft mode can dominate that part in a cell.", "known_error": "These weren't checked against measurements, and defect levels in a quenched cell's gap can inflate them. In 16 cells the electronic constant was a median 7% above that of a method in VASP, and the static one 11%.", "electronic_dielectric_constant": 8.83, "static_dielectric_constant": 13.9, "mean_born_charges_e": {"B": 0.62, "H": -0.1, "N": -2.55, "Si": 3.06}}, "run_times": ["r²SCAN+rVV10 relaxation, perturbation theory with a field and Allen–Feldman sums in our DFT code (117 atoms): 445 s on 16 vCPUs (AMD EPYC)."]}